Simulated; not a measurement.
{"step": "CH3OH* → CH3* + OH*", "face": "η₂-CuAl(001)", "about": "Part of a network of reactions for the thermal atomic layer deposition of CuAl on itself. The slab was cut from the crystal at rev-vdW-DF2's lattice (a = 12.064, b = 4.085, c = 6.914 Å), and is 11.3 Å thick, with its lowest 70% of atoms held and Al and Cu outermost. That cell is monoclinic, with β = 124.9°. In rev-vdW-DF2 it had the lowest surface energy of 43 endings of 6 low-index faces that aren't polar, each in its smallest cell, at chemical potentials midway between those of the film's equilibria with its two neighbouring solids. In rev-vdW-DF2's tests of this slab with Cl, CO and an adatom, a finer k-mesh than the energies' moved an energy of adsorption by up to 0.02 eV (1.6%), a wider cell (where the site was the same) by 0.01 eV (1.1%), and more held layers by 0.05 eV (3.6%), where the percentages are of those energies' mean size. The film is taken to be this form of the crystal, though it may grow in another, or be amorphous.", "method": "Plane-wave PAW DFT in our DFT code. rev-vdW-DF2 made the structures and vibrations, from starts that learned potentials proposed, and r²SCAN+rVV10, optB88-vdW and RPBE are single points on those structures. optB88-vdW is close kin to rev-vdW-DF2, so their agreement shows little, and RPBE has no dispersion, so it binds large fragments too weakly. A star marks what is adsorbed. Each fragment is alone in its cell on a clean face, where a film that grows is crowded and rough. Energies are electronic, with no zero-point energy unless they say so. The slab is Al60Cu55, with its lowest 80 atoms held, in a cell of 1.23 nm² by 27.5 Å, with a dipole correction. Its k-mesh is 2×2 shifted for structures and 3×3 shifted for energies, which are extrapolated from a Gaussian smearing of 0.2 eV. Each energy had a search for lower electronic states. rev-vdW-DF2's also tested for a magnet, and the other methods have spin only where it found one. Wavenumbers are with the slab held still, so by the reduced mass the stretch of a bond to one of its atoms is too low, by up to about half where that atom is much the lighter. Reactants and products are each at their lowest found, and apart, from runs that aren't among those timed here. Free molecules and solids were relaxed in rev-vdW-DF2 too, in cells and meshes of their own, and each method has one cutoff for them and the slab. Atoms count as bonded within 1.22 times the sum of their covalent radii plus 0.1 Å, and hollows of different stacking aren't told apart.", "search": "The learned potential PET-MAD began 18 scans and 40 guesses with the bonds half made, and refined the lowest, which it also tried at 24 other places. Another learned potential climbed from 32 copies of the lowest tops. DFT tried 4 of the lowest paths, and a lower one may exist. Moves between sites and conformers are taken to be faster than the step. One calculator jumped between all these structures, which is the likely cause of any warning on its trajectory's energy.", "known_errors": ["Against 15 barriers of small molecules on Ru, Rh, Ir and NiAl, derived from measurements (three are those of functionals that match molecular beams, one of them RPBE), the mean absolute error was 0.41 eV (46% of the mean size) in rev-vdW-DF2, 0.50 (55%) in r²SCAN+rVV10, 0.35 (39%) in optB88-vdW and 0.16 (18%) in RPBE. On average rev-vdW-DF2 put the 7 from the gas 0.56 eV (77%) too low, the 5 splittings on the surface 0.29 eV (31%) too low and the 3 recombinations 0.28 eV (22%) too high. In rev-vdW-DF2, 29 differences between them of over 0.2 eV (0.87 on average) were 58% off, and 86% had the right sign. So rev-vdW-DF2 missed our pass mark (0.2 eV and 25%, with differences under 50% off and 85% right in sign). RPBE met it. Trends between faces are barely tested. No measured case had a halogen, a precursor or a large ligand, or was on Mo or a silicide.", "A random 162 steps were searched again on PET-MAD alone, about three times as hard and from another seed. In rev-vdW-DF2 its top was over 0.1 eV lower (about 14% of a typical barrier) in 24, and that much higher in 11. Only 10 of the lower ones were converged saddles that lead to the products, and those were at most 0.5 eV lower.", "As a test of the program alone, VASP made r²SCAN+rVV10 single points on the same structures for 1099 steps of smaller fragments without spin. Its barriers differed from our DFT code's by a mean 0.004 eV (0.6% of their mean size), and by at most 0.03."], "outcome": "The top is a saddle that was converged on DFT's forces, with a negative curvature along its mode. DFT relaxations from its two sides gave the structures before and after it. Those could stop at 0.05 eV/Å, so either may be a shelf and no true minimum.", "top_above_the_reactants_eV": {"rev-vdW-DF2": 1.21, "r²SCAN+rVV10": 1.25, "optB88-vdW": 1.13, "RPBE": 1.2, "range": "0.12 eV, 10% of their mean size (0.12 eV without RPBE)"}, "top_above_the_free_molecule_eV": {"rev-vdW-DF2": 0.23, "r²SCAN+rVV10": 0.15, "optB88-vdW": 0.1, "RPBE": 0.75, "range": "0.65 eV, 211% of their mean size (0.13 eV without RPBE)", "signs": "agree"}, "reaction_energy_eV": {"rev-vdW-DF2": -1.64, "r²SCAN+rVV10": -1.59, "optB88-vdW": -1.78, "RPBE": -1.63, "range": "0.19 eV, 11% of their mean size (0.19 eV without RPBE)", "signs": "agree"}, "rates": {"about": "By transition-state theory, at kT/h over the highest in free energy of the top and the two sides, with no tunnelling, diffusion or count of equivalent paths. Where two fragments meet, a constant is per site, and is to be multiplied by both coverages. The adsorbate's atoms vibrate harmonically on a rigid slab, with imaginary modes and those under 50 cm⁻¹ raised to that, which understates the entropy of what is loosely bound.", "°C": [200, 300, 400], "forward": {"rev-vdW-DF2_zero_point_change_to_the_top_eV": -0.15, "rev-vdW-DF2_prefactor_over_the_top_at_300_°C_per_s": "7.9e+12", "log10_rate_constant_per_s": {"rev-vdW-DF2": [1.5, 3.6, 5.1], "r²SCAN+rVV10": [1.1, 3.2, 4.8], "optB88-vdW": [2.4, 4.3, 5.7], "RPBE": [1.6, 3.7, 5.2], "range": [1.3, 1.1, 0.9], "range_without_RPBE": [1.3, 1.1, 0.9]}}, "backward": {"rev-vdW-DF2_zero_point_change_to_the_top_eV": -0.03, "rev-vdW-DF2_prefactor_over_the_top_at_300_°C_per_s": "1.1e+13", "log10_rate_constant_per_s": {"rev-vdW-DF2": [-17.0, -11.7, -8.0], "r²SCAN+rVV10": [-16.9, -11.6, -7.9], "optB88-vdW": [-17.7, -12.3, -8.5], "RPBE": [-16.8, -11.6, -7.9], "range": [0.9, 0.7, 0.6], "range_without_RPBE": [0.8, 0.7, 0.6]}}, "from_the_gas": {"about": "Of an ideal gas that is trapped at every collision, and then either leaves or takes this step, on 15 sites a nm².", "collisions_per_site_and_s_at_10_Pa": [14000.0, 13000.0, 12000.0], "log10_chance_per_collision": {"rev-vdW-DF2": [-4.8, -4.4, -4.0], "r²SCAN+rVV10": [-4.0, -3.7, -3.5], "optB88-vdW": [-3.5, -3.3, -3.1], "RPBE": [-10.4, -8.9, -7.9], "range": [6.9, 5.6, 4.8], "range_without_RPBE": [1.3, 1.1, 0.9]}}}, "in_rev-vdW-DF2": {"apart": {"CH3OH*": "O to 1 Al", "CH3*": "C to 1 Al", "OH*": "O to 2 Al"}, "along_the_path": {"before": {"eV_against_the_top_on_the_structures_mesh": -1.13, "parting_C1–O5_Å": 1.46, "bonded": "O to 1 Al"}, "top": {"eV_against_the_top_on_the_structures_mesh": 0.0, "parting_C1–O5_Å": 2.1, "bonded": "O to 1 Al"}, "after": {"eV_against_the_top_on_the_structures_mesh": -2.61, "parting_C1–O5_Å": 3.24, "bonded": "C to 1 Al; O to 1 Al"}}, "at_the_top": {"bonds_to_the_slab_Å": {"O5–Al(s)": [1.82]}, "own_bonds_Å": {"C1–H2": 1.09, "C1–H3": 1.09, "C1–H4": 1.08, "O5–H6": 0.98}, "bader_charge_e": -0.65, "bader_charges_e": {"C1": -0.07, "H2": 0.05, "H3": 0.02, "H4": 0.05, "O5": -1.25, "H6": 0.54}, "work_function_eV": {"clean": 4.09, "with_it": 3.88}, "moment_of_the_cell_μB": 0.64, "largest_move_of_a_slab_atom_Å": 0.27, "wavenumbers_cm-1": "417i 83 95 111 142 211 392 452 580 699 744 820 1347 1369 2986 3150 3195 3644", "structure_Å": "C1 0.00 0.00 2.44; H2 -0.14 0.17 3.51; H3 -0.89 -0.08 1.82; H4 0.97 0.24 2.01; O5 0.48 -2.00 2.01; H6 -0.09 -2.50 2.62; Al(s) 0.17 -2.37 0.26"}}, "notes": ["The top's structure and vibrations were found without spin. Its single point has spin, which lowers it by 0.04 eV in rev-vdW-DF2.", "No barrier was sought between the gas and its adsorbed state."], "run_times": ["a search for a fragment's poses with the learned potential PET-MAD (121 atoms): 415 s on 16 vCPUs (Intel Xeon).", "a search for a step's saddles with the learned potential PET-MAD (121 atoms): 2,676 s on 16 vCPUs (Intel Xeon).", "rev-vdW-DF2 search for a saddle and its ends in our DFT code, with the learned potential PET-MAD choosing the steps, 2 runs (121 atoms): 929 to 1,148 s each on 16 vCPUs (AMD EPYC, Intel Xeon).", "rev-vdW-DF2 relaxation of a slab in our DFT code (115 atoms): 109 s on 16 vCPUs (Intel Xeon).", "rev-vdW-DF2 single point on a slab in our DFT code, with a search for lower electronic states, 3 runs (115 to 121 atoms): 61 to 758 s each on 16 vCPUs (AMD EPYC, Intel Xeon).", "r²SCAN+rVV10 single point on a slab in our DFT code, with a search for lower electronic states (115 atoms): 171 s on 16 vCPUs (AMD EPYC).", "optB88-vdW single point on a slab in our DFT code, with a search for lower electronic states (115 atoms): 266 s on 16 vCPUs (Intel Xeon).", "RPBE single point on a slab in our DFT code, with a search for lower electronic states (115 atoms): 43 s on 16 vCPUs (AMD EPYC).", "searches for saddles and their ends with a learned potential, and not DFT (121 atoms): 63 s on one shared H100.", "r²SCAN+rVV10 single point on a slab in our DFT code, with a search for lower electronic states (121 atoms): 294 s on 32 vCPUs (AMD EPYC).", "optB88-vdW single point on a slab in our DFT code, with a search for lower electronic states (121 atoms): 182 s on 32 vCPUs (AMD EPYC).", "RPBE single point on a slab in our DFT code, with a search for lower electronic states (121 atoms): 288 s on 32 vCPUs (Intel Xeon).", "rev-vdW-DF2 force constants of an adsorbate by finite differences in our DFT code (121 atoms): 1,189 s on 16 vCPUs (Intel Xeon)."]}